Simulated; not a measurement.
{"formula": "SrCaSn(PO4)2", "space_group": "P2_1/m", "property": "band gap", "method": {"name": "HSE06, without phonons or spin–orbit coupling, but for the values that name the coupling", "program": "dft", "known_error": "In our tests on crystals other than halides to which it gave 4 to 6 eV, HSE06 missed 14 measured band gaps by 0.4 eV on average, nearly always too narrow, and 28 edges of absorption by as much, either way."}, "notes": ["The change that spin–orbit coupling makes to the gap is from HSE06 made self-consistent with it.", "Coordinates of k are in the reciprocal axes of the conventional cell."], "values": {"band_gap_eV": 5.6, "gap_type": "direct", "valence_top_at": "zone-boundary point k = (0.5, 0.5, −0.5)", "conduction_bottom_at": "zone-boundary point k = (0.5, 0.5, −0.5)", "least_direct_gap_eV": 5.6, "band_gap_with_spin_orbit_eV": 5.58, "least_direct_gap_with_spin_orbit_eV": 5.58}, "structure": {"cell": {"a": 6.633, "b": 5.349, "c": 11.044, "beta": 106.62}, "sites": [["Sr", "2e", 0.2204, 0.25, 0.4533], ["Ca", "2e", 0.5891, 0.25, 0.8012], ["Sn", "2e", 0.857, 0.25, 0.1258], ["P", "2e", 0.0153, 0.25, 0.7379], ["P", "2e", 0.5936, 0.25, 0.3076], ["O", "2e", 0.2466, 0.25, 0.8149], ["O", "2e", 0.4737, 0.25, 0.1661], ["O", "2e", 0.8314, 0.25, 0.3124], ["O", "2e", 0.9683, 0.25, 0.5951], ["O", "4f", 0.0966, 0.5206, 0.2195], ["O", "4f", 0.4593, 0.5163, 0.6271]], "relaxed_in": "r²SCAN", "starting_structure": "a calculated one from the Materials Project"}, "ground_state": {"method": "r²SCAN", "program": "dft", "energy_above_hull_meV_per_atom": 34, "band_gap_eV": 4.84, "band_gap_with_spin_orbit_eV": 4.83, "magnetic_order": "none"}, "notes_on_the_results": {"notes": ["The remaining notes are on the crystal's structure and ground state.", "The crystal's relaxation began in space group P-1 with 26 atoms in the primitive cell, and ended within 0.03 Å of the higher symmetry of space group P2_1/m."]}, "run_times": {"this_property": ["HSE06 single point with band energies, 2 runs (26 atoms, 18 k-points): 20 s (bands at 2 k-points) and 28 s (bands at 7 k-points) on 16 vCPUs (AMD EPYC).", "HSE06+SOC single point with band energies (26 atoms, 18 k-points, bands at 2 k-points): 1.8 min on 32 vCPUs (AMD EPYC).", "Together these used 69 vCPU-minutes."]}}